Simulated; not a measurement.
{"formula": "La2PdPt4Sn3", "space_group": "P-4m2", "property": "optical response and colour of a metal", "method": {"name": "r²SCAN", "program": "dft", "known_error": "In our tests on 21 metals, its reflectance near 633 nm missed the measured one by 4 percentage points in the median, but by 19 to 28 in copper, TiN and AuAl₂, and in an earlier test by 38 in VN."}, "notes": ["The spectrum is that of independent particles, without local fields or spin–orbit coupling. The free electrons' damping isn't calculated, but taken as 0.1 eV. The transitions between bands are smeared by 0.1 eV, and their lifetimes, which would smooth peaks and dips, are left out.", "A reflectance is a flat surface's at normal incidence, and the colour is that of its mirror reflection in daylight. They and ε are means over polarisations. The film is free-standing and has that mean ε, and the sunlight is AM1.5G. The sphere is far smaller than the wavelength, and a value for a range is a mean over photon energy. The dip is the lowest clear local minimum from 390 to 750 nm, and its place is only rough.", "r²SCAN misplaces the f levels of La, so the transitions from or to them are unreliable.", "The lowest plasmon is taken as the first energy at which ε₁ rises through zero with an ε₂ under 2, or under 5 if that zero is sharp. The strongest peak of energy loss can lie far higher. Over 8 eV ε₁ often grazes zero, so the plasmon can be many eV wide, and another zero could have counted. Its energy hasn't been tested against measurement."], "values": {"unscreened_plasma_energy_of_free_electrons_eV": 4.2, "least_unscreened_plasma_energy_over_polarisations_eV": 2.59, "polarisation_of_plasmon_and_onset": "across c", "lowest_plasmon_eV": 12.27, "interband_onset_eV": null, "reflectance_percent": {"450 nm": 41, "550 nm": 50, "633 nm": 51, "650 nm": 51}, "permittivity_at_633_nm": {"ε1": -1.4, "ε2": 14}, "dip_in_reflectance": {"wavelength_nm": 400, "reflectance_percent": 35}, "interband_ε2": {"0.5 eV": 54, "0.75 eV": 35, "1 eV": 28, "1.25 eV": 23, "1.5 eV": 16, "2 eV": 14, "3 eV": 8.4, "5 eV": 8.1}, "plasmonic_quality_−ε1/ε2_at_633_nm": 0.1, "colour_CIELAB": {"L*": 76, "a*": -2, "b*": 9, "C*": 9}, "sunlight_absorbed_by_an_opaque_piece_percent": 43, "daylight_through_a_10_nm_film_percent": 33, "width_of_hyperbolic_range_eV": 0.0, "absorption_of_a_small_sphere_in_water_um2_per_um3": {"400 to 700 nm": 22, "700 to 1350 nm": 7.1}, "mean_interband_ε2_from_800_to_2500_nm": 29}, "structure": {"cell": {"a": 4.418, "c": 11.27}, "sites": [["La", "2g", 0, 0.5, 0.2363], ["Pd", "1a", 0, 0, 0], ["Pt", "1c", 0.5, 0.5, 0.5], ["Pt", "1d", 0, 0, 0.5], ["Pt", "2g", 0, 0.5, 0.8587], ["Sn", "1b", 0.5, 0.5, 0], ["Sn", "2g", 0, 0.5, 0.629]], "relaxed_in": "r²SCAN", "starting_structure": "a calculated one from the Alexandria database"}, "ground_state": {"method": "r²SCAN", "program": "dft", "energy_above_hull_meV_per_atom": 68, "magnetic_order": "none"}, "notes_on_the_results": {"notes": ["The free electrons' plasma energy is 4.20 eV (4.8 across c and 2.6 along c). The plasmon is given for light polarised across c, where the crystal conducts best. That polarisation's ε₁ first rises through zero at 2.70 eV, but with an ε₂ of 8.9 that is too damped to count as a plasmon. The lowest zero that is sharp, or has little loss, is the plasmon at 12.27 eV.", "Up to 8 eV, the mean ε₂ of the transitions between bands has a local peak of 11 at 3.7 eV. For light polarised across c, the ε₂ of the transitions between bands is already over 1 at 0.3 eV, the lowest energy that is looked at, so no onset is given. A clear window, in which it stays under 1 just above the plasmon, is looked for only where the plasmon lies under 5 eV.", "At 633 nm, by axis, ε is −2.8 + 14i across c and 1.5 + 15i along c. Depending on the polarisation, it reflects 52% across c and 48% along c, a contrast of 4 points.", "The absorption of a small sphere of it in water has no strong, clear peak between 0.5 and 5 eV, but rises to 58 μm² per μm³ by 5 eV. The sphere's plasmon needs ε₁ near −3.5 and a small ε₂.", "From 2.41 eV to 2.70 eV, ε₁ is negative for one polarisation and positive for another, and that is the widest of several such stretches. But to count as hyperbolic it has to be larger in size than ε₂ in both, and no such range is 0.05 eV wide. Within that stretch it comes nearest at 2.56 eV, where ε is −1.2 + 9.3i across c and 1.5 + 12i along c."]}, "run_times": {"this_property": ["r²SCAN single point with independent-particle optics (10 atoms, 294 k-points, 147-point k-mesh for the optics, 193 bands, k·p interpolation between the k-points): 1.8 min on 4 vCPUs (AMD EPYC)."]}}